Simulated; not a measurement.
{"formula": "LiAuF6", "space_group": "R-3", "property": "lattice thermal conductivity", "of": {"temperature_K": 600}, "method": {"name": "the phonons' Boltzmann equation with three-phonon, four-phonon and isotope scattering, and wave-like tunnelling between branches, on forces from r²SCAN", "program": "The DFT code, phono3py 4.13 and FourPhonon 1.3, with our own scripts for the force constants", "known_error": "In our tests near 300 K, some in PBEsol, crystals that were too anharmonic for this method or had imaginary modes came out at 0.3 to 4 times the measured value."}, "notes": ["The crystal is taken as perfectly ordered, and any mixing of its elements on one kind of site, as in a solid solution, would usually lower the conductivity, and greatly if their masses differ widely.", "Wavevectors q are in the reciprocal axes of the conventional cell.", "The values leave out spin–orbit coupling.", "The remaining notes are on the crystal's structure and ground state.", "In our tests on compounds of Rh, Ir, Pd, Pt or Au with oxygen or a halogen, the gap in r²SCAN was typically 30 to 50% narrower than HSE06's, which may itself be too wide."], "caution": "Some of these results are doubtful; see the notes after them.", "values": {"conductivity_W_per_m_K": null}, "structure": {"cell": {"a": 4.961, "c": 13.644}, "sites": [["Li", "3a", 0, 0, 0], ["Au", "3b", 0, 0, 0.5], ["F", "18f", 0.0125, 0.3615, 0.248]], "relaxed_in": "r²SCAN", "starting_structure": "a calculated one from the Materials Project"}, "ground_state": {"method": "r²SCAN", "program": "dft", "energy_above_hull_meV_per_atom": 0, "magnetic_order": "none"}, "notes_on_the_results": {"notes": ["The conductivity isn't settled, since at 600 K the calculated widths of its phonons are on average 15.8% of their frequencies, counting none as over 100%, and we trust this perturbation theory only up to 8%. Without four-phonon scattering, whose calculated rates are unsure once they are so high, the mean width would be 8.8%. The fitted force constants give no imaginary phonon.", "The solution itself came to 0.99 W/(m K), as a mean over directions. That and the figures below may be far off, and count as no values. In our tests, crystals that were too anharmonic mostly came out at 0.4 to 0.9 times their measured conductivities, but CuI at 4 times. The force constants were fitted to the forces in 170 randomly displaced supercells, with Born charges found by perturbation theory with r²SCAN.", "By direction, the solution came to 0.96 W/(m K) in the plane of a and b, and 1.07 along c.", "The heat capacity is 3.22 MJ/(m³ K). In displacements as large as classical thermal motion's, the cubic forces are 23% of the harmonic ones. The strongest bonds set that figure, which says little of a loosely held atom. Over all the modes, most of which carry little heat, the phonons' widths are on average 15.8% of their frequencies, and would be 8.8% without four-phonon scattering. Four-phonon collisions make 23% of the scattering of those that carry the heat.", "Half of the heat is carried by phonons below 43 cm⁻¹, and nine tenths below 216, in a spectrum that reaches 667 and whose widest gap runs from 385 to 591. Half is carried by free paths of over 3.8 nm, in modes that hold 1.5% of the heat capacity. Half is carried by phonons that are faster than 1.6 km/s, and half by those that live longer than 2.1 ps. These medians follow whichever modes still carry the heat, so more scattering can raise them.", "By frequency, in steps of 25 cm⁻¹ from zero, the shares of the heat are 18, 41, 21, 2, 3, 2, 0, 0, 4 and 3%, with 5% above 250. By branch, counted from the lowest at each wavevector, the first 6 carry 34, 24, 23, 2, 1 and 3%, and the other 18 together 12%.", "These are the 8 modes with the largest shares of the heat on this mesh of 1,089 wavevectors, each with its number of equivalent wavevectors, its frequency, speed and lifetime, and their joint share: branch 3 at q = (1/11, 0, 0), ×6, 20 cm⁻¹, 3.1 km/s, 6.2 ps, 3.6%; branch 3 at q = (0, 0, 1/3), ×2, 26 cm⁻¹, 3.2 km/s, 12 ps, 3.5%; branch 2 at q = (1/11, 0, 0), ×6, 14 cm⁻¹, 2.3 km/s, 7.6 ps, 2.5%; branch 1 at q = (1/11, 0, 1/3), ×6, 17 cm⁻¹, 1.6 km/s, 14 ps, 2.2%; branch 3 at q = (1/11, 0, 1/3), ×6, 34 cm⁻¹, 3.0 km/s, 3.4 ps, 1.9%; branch 1 at q = (1/11, 0, 0), ×6, 13 cm⁻¹, 2.0 km/s, 8.0 ps, 1.9%; branch 2 at q = (0, 1/11, 1/3), ×6, 18 cm⁻¹, 1.9 km/s, 7.9 ps, 1.8%; branch 2 at q = (1/11, 1/11, 1/3), ×6, 27 cm⁻¹, 2.0 km/s, 6.7 ps, 1.4%. The modes nearest Γ also stand for the longer waves that the mesh misses, so their shares, and those of the lowest frequencies, depend on the mesh. The four-phonon rates are sampled at random, so the lifetime and share of a mode that is scattered mostly that way can be far off.", "It would be 23% higher without four-phonon scattering, the same with one isotope of each element, and the same by relaxation times, which treat every collision as resisting the flow. Tunnelling between modes gives 37% of it, or 0.37 W/(m K), which is left out of the shares of the heat above. Our own correction for the longest sound waves, which phono3py's mesh samples poorly, gives 6% of the conductivity. In grains of 100 nm, whose walls scatter every phonon, it is 0.95 W/(m K), or 96% as much. That includes 0.37 W/(m K) of tunnelling, which was calculated again with the walls' scattering added to the modes' widths. Of the heat in those grains, tunnelling aside, half is carried below 46 cm⁻¹ and nine tenths below 220, and the lowest three branches carry 80%. With tunnelling, the conductivity within such a grain is 0.92 W/(m K) along a, 0.92 along b and 1.01 along c. Tunnelling isn't calculated again for the mean values without four-phonon scattering and with one isotope of each element, but is held at 0.37 W/(m K).", "By the fitted force constants, the lowest optical mode at Γ is 126 cm⁻¹, with 100% of its kinetic energy on F; and the lowest mode of the waves that double the cell, at q = (0, 1/2, 1), is 57 cm⁻¹, moving the atoms mostly perpendicular to c, with 66% of its kinetic energy on Au and 32% on F. A mode can be low because its atoms are heavy, so these shares needn't show which atom is held most loosely.", "At 600 K its phonons are strongly damped. Heat then also shifts their frequencies, which is left out, and can change the value by a third or more.", "A separate calculation of its harmonic spectrum, by frozen waves, found no imaginary mode at its own wavevectors."]}, "run_times": {"this_property": ["Drawing of randomly displaced supercells: 1 s on 4 vCPUs (AMD EPYC).", "r²SCAN single point, 174 runs: from 7 s (24 atoms, 9 k-points) to 24 s (40 atoms, 12 k-points) on 4 vCPUs (AMD EPYC), summing to 41 min.", "r²SCAN DFPT permittivity and Born charges with their ground state (8 atoms, 196 k-points, further k-points of its own for the field's response): 10 s on 16 vCPUs (AMD EPYC).", "phono3py and FourPhonon, phonon Boltzmann transport with three-phonon scattering and randomly sampled four-phonon processes, after a fit of force constants to given forces (8 atoms, 1,089 three-phonon q-points): 4.0 min on 16 vCPUs (AMD EPYC).", "Together these used 3.8 vCPU-hours."]}}